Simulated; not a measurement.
{"formula": "Hf2V3W", "space_group": "R-3m", "property": "optical response and colour of a metal", "method": {"name": "r²SCAN", "program": "dft", "known_error": "In our tests on 21 metals, its reflectance near 633 nm missed the measured one by 4 percentage points in the median, but by 19 to 28 in copper, TiN and AuAl₂, and in an earlier test by 38 in VN."}, "notes": ["The spectrum is that of independent particles, without local fields or spin–orbit coupling. The free electrons' damping isn't calculated, but taken as 0.1 eV. The transitions between bands are smeared by 0.1 eV, and their lifetimes, which would smooth peaks and dips, are left out.", "A reflectance is a flat surface's at normal incidence, and the colour is that of its mirror reflection in daylight. They and ε are means over polarisations. The film is free-standing and has that mean ε, and the sunlight is AM1.5G. The sphere is far smaller than the wavelength, and a value for a range is a mean over photon energy.", "These are the figures of the magnetic order that is given, and can change much with that order. The plasma energy and colour can be far off if the moments are false. Its magnetic order, with its orbitals, has less symmetry than the structure, and so adds to any difference between polarisations. Domains, or warmth, would average that part out.", "The lowest plasmon is taken as the first energy at which ε₁ rises through zero with an ε₂ under 2, or under 5 if that zero is sharp. The strongest peak of energy loss can lie far higher. Over 8 eV ε₁ often grazes zero, so the plasmon can be many eV wide, and another zero could have counted. Its energy hasn't been tested against measurement."], "caution": "The crystal's structure or ground state is in some doubt; see the notes after the results.", "structure": {"cell": {"a": 5.285, "c": 12.413}, "sites": [["Hf", "6c", 0, 0, 0.3744], ["V", "9d", 0.5, 0, 0.5], ["W", "3a", 0, 0, 0]], "relaxed_in": "r²SCAN", "starting_structure": "a calculated one from the Alexandria database"}, "values": {"unscreened_plasma_energy_of_free_electrons_eV": 3.51, "least_unscreened_plasma_energy_over_polarisations_eV": 3.39, "polarisation_of_plasmon_and_onset": "none, as they are those of the mean ε", "lowest_plasmon_eV": 19.61, "interband_onset_eV": null, "reflectance_percent": {"450 nm": 62, "550 nm": 63, "633 nm": 58, "650 nm": 57}, "permittivity_at_633_nm": {"ε1": 8.7, "ε2": 33}, "interband_ε2": {"0.5 eV": 88, "0.75 eV": 54, "1 eV": 40, "1.25 eV": 31, "1.5 eV": 29, "2 eV": 34, "3 eV": 19, "5 eV": 8.8}, "colour_CIELAB": {"L*": 83, "a*": -3, "b*": 0, "C*": 3}, "sunlight_absorbed_by_an_opaque_piece_percent": 38, "daylight_through_a_10_nm_film_percent": 12, "width_of_hyperbolic_range_eV": 0.0, "absorption_of_a_small_sphere_in_water_um2_per_um3": {"400 to 700 nm": 10, "700 to 1350 nm": 4.2}, "mean_interband_ε2_from_800_to_2500_nm": 44}, "ground_state": {"method": "r²SCAN", "program": "dft", "energy_above_hull_meV_per_atom": 14, "magnetic_order": "ferrimagnetic", "kind_of_order_is_decided_in_this_method": false}, "notes_on_the_results": {"notes": ["The free electrons' plasma energy is 3.51 eV (3.4 across c and 3.7 along c). The mean ε₁ first rises through zero at 1.29 eV, but with an ε₂ of 30 that is too damped to count as a plasmon. The lowest zero that is sharp, or has little loss, is the plasmon at 19.61 eV.", "Up to 8 eV, the mean ε₂ of the transitions between bands has a local peak of 36 at 2.2 eV. It is already over 1 at 0.3 eV, the lowest energy that is looked at, so no onset is given. A clear window, in which it stays under 1 just above the plasmon, is looked for only where the plasmon lies under 5 eV.", "The absorption of a small sphere of it in water has no strong, clear peak between 0.5 and 5 eV, but rises to 60 μm² per μm³ by 5 eV. The sphere's plasmon needs ε₁ near −3.5 and a small ε₂.", "From 1.22 eV to 1.35 eV, ε₁ is negative for one polarisation and positive for another. But to count as hyperbolic it has to be larger in size than ε₂ in both, and no such range is 0.05 eV wide. Within that stretch it comes nearest at 1.29 eV, where ε is 1.5 + 29i across c and −2.7 + 33i along c.", "The remaining notes are on the crystal's structure and ground state.", "The magnetic order is undecided, since the lowest states are too close to rank with confidence. DFT often gives a metal weak moments that the real one lacks, so this one's may not be real."]}, "run_times": {"this_property": ["r²SCAN single point with independent-particle optics (6 atoms, 1,024 k-points, 115 bands, k·p interpolation between the k-points, spin-polarised): 1.7 min on 16 vCPUs (AMD EPYC)."]}}